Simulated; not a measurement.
{"formula": "CaO", "space_group": "Fm-3m", "property": "the elastic constants, and the bulk, shear and Young's moduli", "method": {"name": "small strains, starting from the crystal as relaxed in r²SCAN", "program": "our DFT code", "run_in": "r²SCAN", "as_run": ["Our DFT code strained the relaxed crystal, in r²SCAN."], "in_general": "The cell is strained slightly along each independent direction, its atoms are relaxed, and the elastic constants are read from the stresses, in the ground state's own method and magnetic order. The moduli are Hill's means for a dense polycrystal at 0 K. They say how a perfect crystal gives at first, and nothing of when it yields or breaks. Our DFT code, VASP or ABINIT gives the forces and stresses, and our own scripts fit the constants to them. Outside our DFT code they also relax the atoms, and they correct VASP's stress for its cutoff."}, "notes": ["Our DFT code strained the relaxed crystal, in r²SCAN."], "values": {"bulk_modulus_in_GPa": 117, "shear_modulus_in_GPa": 82, "Young's_modulus_in_GPa": 200}, "structure": {"cell": {"a": 4.795}, "sites": [["Ca", "4a", 0, 0, 0], ["O", "4b", 0.5, 0.5, 0.5]], "relaxed_in": "r²SCAN", "starting_structure": "a measured one from the Crystallography Open Database"}, "notes_on_the_results": {"notes": ["Elastic constants in GPa (atoms relaxed under strains of about 1%): C₁₁ = 232, C₁₂ = 59.6, C₄₄ = 79.4.", "A polycrystal, by Hill's mean: bulk modulus 117 GPa, shear modulus 82.0 GPa, Young's modulus 200 GPa, Poisson's ratio 0.22."]}, "run_times": {"this_calculation": ["Our DFT code, r²SCAN relaxation in a fixed cell for the elastic constants, 2 runs (2 atoms, 9×9×9 k-mesh, 1 step): 2 to 8 s each on 4 vCPUs (Intel Xeon)."]}}